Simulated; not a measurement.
{"step": "AlH(CH3)Br* → AlH(CH3)* + Br*", "face": "Al₃Ta(110)", "about": "Part of a network of reactions for the thermal atomic layer deposition of Al3Ta on itself. The slab was cut from the crystal at rev-vdW-DF2's lattice (a = 3.846, c = 8.550 Å), and is 8.1 Å thick, with its lowest 57% of atoms held and Al outermost. In rev-vdW-DF2 it had the lowest surface energy of 23 endings of 9 low-index faces that aren't polar, each in its smallest cell, at chemical potentials midway between those of the film's equilibria with its two neighbouring solids. In rev-vdW-DF2's tests of this slab with Cl, CO and an adatom, a finer k-mesh than the energies' moved an energy of adsorption by up to 0.01 eV (0.7%), a wider cell (where the site was the same) by 0.01 eV (0.6%), and more held layers by 0.04 eV (2.3%), where the percentages are of those energies' mean size.", "method": "Plane-wave PAW DFT in our DFT code. rev-vdW-DF2 made the structures and vibrations, from starts that learned potentials proposed, and r²SCAN+rVV10, optB88-vdW and RPBE are single points on those structures. optB88-vdW is close kin to rev-vdW-DF2, so their agreement shows little, and RPBE has no dispersion, so it binds large fragments too weakly. A star marks what is adsorbed. Each fragment is alone in its cell on a clean face, where a film that grows is crowded and rough. Energies are electronic, with no zero-point energy unless they say so. The slab is Al66Ta18, with its lowest 48 atoms held, in a cell of 1.40 nm² by 25 Å, with a dipole correction. Its k-mesh is 2×2 shifted for structures and 3×3 for energies, which are extrapolated from a Gaussian smearing of 0.2 eV. Each energy had a search for lower electronic states. rev-vdW-DF2's also tested for a magnet, and the other methods have spin only where it found one. Wavenumbers are with the slab held still, so by the reduced mass the stretch of a bond to one of its atoms is too low, by up to about half where that atom is much the lighter. Reactants and products are each at their lowest found, and apart, from runs that aren't among those timed here. Free molecules and solids were relaxed in rev-vdW-DF2 too, in cells and meshes of their own, and each method has one cutoff for them and the slab. Atoms count as bonded within 1.22 times the sum of their covalent radii plus 0.1 Å, and hollows of different stacking aren't told apart.", "search": "The learned potential PET-MAD began 18 scans and 40 guesses with the bonds half made, and refined the lowest, which it also tried at 24 other places. Another learned potential climbed from 32 copies of the lowest tops. DFT tried 2 of the lowest paths, and a lower one may exist. Moves between sites and conformers are taken to be faster than the step. One calculator jumped between all these structures, which is the likely cause of any warning on its trajectory's energy.", "known_errors": ["Against 15 barriers of small molecules on Ru, Rh, Ir and NiAl, derived from measurements (three are those of functionals that match molecular beams, one of them RPBE), the mean absolute error was 0.41 eV (46% of the mean size) in rev-vdW-DF2, 0.50 (55%) in r²SCAN+rVV10, 0.35 (39%) in optB88-vdW and 0.16 (18%) in RPBE. On average rev-vdW-DF2 put the 7 from the gas 0.56 eV (77%) too low, the 5 splittings on the surface 0.29 eV (31%) too low and the 3 recombinations 0.28 eV (22%) too high. In rev-vdW-DF2, 29 differences between them of over 0.2 eV (0.87 on average) were 58% off, and 86% had the right sign. So rev-vdW-DF2 missed our pass mark (0.2 eV and 25%, with differences under 50% off and 85% right in sign). RPBE met it. Trends between faces are barely tested. No measured case had a halogen, a precursor or a large ligand, or was on Mo or a silicide.", "In all 26 whole reactions that were checked against tabulated enthalpies (of metal halides, carbonyls and RuO₄), all four methods put the way from the gaseous precursor to the film too far uphill, by a mean 1.6 to 1.9 eV a molecule (47% to 57% of the mean size). Their spread doesn't show this error, and how it's shared among the steps is unknown.", "A random 162 steps were searched again on PET-MAD alone, about three times as hard and from another seed. In rev-vdW-DF2 its top was over 0.1 eV lower (about 14% of a typical barrier) in 24, and that much higher in 11. Only 10 of the lower ones were converged saddles that lead to the products, and those were at most 0.5 eV lower.", "As a test of the program alone, VASP made r²SCAN+rVV10 single points on the same structures for 1099 steps of smaller fragments without spin. Its barriers differed from our DFT code's by a mean 0.004 eV (0.6% of their mean size), and by at most 0.03."], "outcome": "In DFT a rough band between a minimum of the reactants and one of the products showed no saddle above both, so the top is the highest minimum on it.", "top_above_the_reactants_eV": {"rev-vdW-DF2": 0.3, "r²SCAN+rVV10": 0.33, "optB88-vdW": 0.31, "RPBE": 0.28, "range": "0.05 eV, 16% of their mean size (0.03 eV without RPBE)"}, "top_above_the_free_molecule_eV": {"rev-vdW-DF2": -1.76, "r²SCAN+rVV10": -1.93, "optB88-vdW": -1.71, "RPBE": -1.09, "range": "0.84 eV, 52% of their mean size (0.22 eV without RPBE)", "signs": "agree"}, "reaction_energy_eV": {"rev-vdW-DF2": 0.39, "r²SCAN+rVV10": 0.44, "optB88-vdW": 0.4, "RPBE": 0.29, "range": "0.15 eV, 39% of their mean size (0.05 eV without RPBE)", "signs": "agree"}, "rates": {"about": "By transition-state theory, at kT/h over the highest in free energy of the top and the two sides, with no tunnelling, diffusion or count of equivalent paths. Where two fragments meet, a constant is per site, and is to be multiplied by both coverages. The adsorbate's atoms vibrate harmonically on a rigid slab, with imaginary modes and those under 50 cm⁻¹ raised to that, which understates the entropy of what is loosely bound.", "°C": [200, 300, 400], "forward": {"rev-vdW-DF2_zero_point_change_to_the_top_eV": -0.01, "rev-vdW-DF2_prefactor_over_the_top_at_300_°C_per_s": "2.5e+13", "log10_rate_constant_per_s": {"rev-vdW-DF2": [9.5, 10.3, 10.8], "r²SCAN+rVV10": [8.9, 9.8, 10.4], "optB88-vdW": [9.3, 10.2, 10.8], "RPBE": [10.4, 11.0, 11.5], "range": [1.5, 1.2, 1.1], "range_without_RPBE": [0.6, 0.5, 0.4]}}, "backward": {"rev-vdW-DF2_zero_point_change_to_the_top_eV": 0.0, "rev-vdW-DF2_prefactor_over_the_top_at_300_°C_per_s": "7.7e+12", "log10_rate_constant_per_s": {"rev-vdW-DF2": [13.0, 13.1, 13.1], "r²SCAN+rVV10": [13.0, 13.1, 13.1], "optB88-vdW": [13.0, 13.1, 13.1], "RPBE": [12.9, 13.0, 13.1], "range": [0.1, 0.1, 0.0], "range_without_RPBE": [0.0, 0.0, 0.0]}}, "from_the_gas": {"about": "Of an ideal gas that is trapped at every collision, and then either leaves or takes this step, on 15 sites a nm².", "collisions_per_site_and_s_at_10_Pa": [7300.0, 6600.0, 6100.0], "log10_chance_per_collision": {"rev-vdW-DF2": [0.0, 0.0, 0.0], "r²SCAN+rVV10": [0.0, 0.0, 0.0], "optB88-vdW": [0.0, 0.0, 0.0], "RPBE": [0.0, 0.0, 0.0], "range": [0.0, 0.0, 0.0], "range_without_RPBE": [0.0, 0.0, 0.0]}}}, "in_rev-vdW-DF2": {"apart": {"AlH(CH3)Br*": "Al to 3 Al and 1 Ta; Br to 1 Al; H to 1 Al", "AlH(CH3)*": "Al to 3 Al and 1 Ta; H to 1 Al", "Br*": "Br to 2 Al"}, "along_the_path": {"before": {"eV_against_the_top_on_the_structures_mesh": -0.26, "parting_Al1–Br2_Å": 2.53, "bonded": "Al to 3 Al and 1 Ta; Br to 1 Al; H to 1 Al"}, "top": {"eV_against_the_top_on_the_structures_mesh": 0.0, "parting_Al1–Br2_Å": 3.47, "bonded": "Al to 3 Al and 1 Ta; Br to 2 Al; H to 1 Al"}, "after": {"eV_against_the_top_on_the_structures_mesh": 0.0, "parting_Al1–Br2_Å": 3.47, "bonded": "Al to 3 Al and 1 Ta; Br to 2 Al; H to 1 Al"}}, "at_the_top": {"bonds_to_the_slab_Å": {"Al1–Al(s)": [2.65, 2.92, 3.01], "Al1–Ta(s)": [2.68], "Br2–Al(s)": [2.6, 2.64], "H7–Al(s)": [1.73]}, "own_bonds_Å": {"Al1–C3": 1.96, "C3–H4": 1.1, "C3–H5": 1.1, "C3–H6": 1.1, "Al1–H7": 1.82}, "bader_charge_e": -1.04, "bader_charges_e": {"Al1": 1.31, "Br2": -0.79, "C3": -0.72, "H4": 0.0, "H5": 0.01, "H6": 0.0, "H7": -0.86}, "work_function_eV": {"clean": 4.01, "with_it": 4.21}, "d_band_centre_of_the_bonded_atoms_when_clean_eV": 0.47, "largest_move_of_a_slab_atom_Å": 0.16, "wavenumbers_cm-1": "35 47 77 96 108 121 146 202 218 464 622 637 646 1082 1170 1353 1390 1394 2929 3002 3020", "structure_Å": "Al1 0.00 0.00 1.42; Br2 -2.92 -1.66 2.28; C3 -0.24 0.69 3.24; H4 0.61 1.33 3.54; H5 -0.32 -0.13 3.97; H6 -1.15 1.30 3.31; H7 1.01 -1.48 1.77; Ta(s) -0.29 0.22 -1.23; Al(s) 1.15 -2.00 0.12; Al(s) -1.67 -1.95 0.02; Al(s) 1.10 2.41 -0.03; Al(s) -4.36 -1.92 0.08"}}, "notes": ["Another path has a saddle in rev-vdW-DF2, at +0.13 eV from this top.", "No barrier was sought between the gas and its adsorbed state.", "In rev-vdW-DF2, r²SCAN+rVV10, optB88-vdW the top lies below the reactants or the products, so the barrier is only the rise to the higher of those."], "run_times": ["a search for a fragment's poses with the learned potential PET-MAD (91 atoms): 654 s on 16 vCPUs (Intel Xeon).", "a search for a step's saddles with the learned potential PET-MAD (91 atoms): 675 s on 16 vCPUs (Intel Xeon).", "rev-vdW-DF2 search for a saddle and its ends in our DFT code, with the learned potential PET-MAD choosing the steps (91 atoms): 902 s on 16 vCPUs (AMD EPYC).", "rev-vdW-DF2 relaxation of a slab in our DFT code (84 atoms): 35 s on 16 vCPUs (AMD EPYC).", "rev-vdW-DF2 single point on a slab in our DFT code, with a search for lower electronic states, 3 runs (84 to 91 atoms): 18 to 381 s each on 16 vCPUs (AMD EPYC, Intel Xeon).", "r²SCAN+rVV10 single point on a slab in our DFT code, with a search for lower electronic states, 2 runs (84 to 91 atoms): 126 to 431 s each on 16 vCPUs (AMD EPYC, Intel Xeon).", "optB88-vdW single point on a slab in our DFT code, with a search for lower electronic states, 2 runs (84 to 91 atoms): 29 to 77 s each on 16 vCPUs (AMD EPYC).", "RPBE single point on a slab in our DFT code, with a search for lower electronic states, 2 runs (84 to 91 atoms): 28 to 59 s each on 16 vCPUs (AMD EPYC, Intel Xeon).", "searches for saddles and their ends with a learned potential, and not DFT (91 atoms): 9 s on one shared H100.", "rev-vdW-DF2 force constants of an adsorbate by finite differences in our DFT code, 2 runs (91 atoms): 343 to 398 s each on 16 vCPUs (AMD EPYC)."]}